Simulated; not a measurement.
{"formula": "CuIn", "space_group": "P6/mmm", "property": "plasma frequency and Fermi velocity", "method": {"name": "r²SCAN", "program": "The DFT code and BoltzTraP2 26.3.1", "known_error": "In our tests on 28 metals, its plasma frequencies missed the measured ones by 13% in the median and were mostly too high, most of all in the magnets Fe and FeSn, at 1.7 and 2.6 times the measured."}, "notes": ["BoltzTraP2 interpolated the bands from 960 irreducible k-points. The sums over the Fermi surface are at 300 K, without spin–orbit coupling. The plasma frequency is Drude's, unscreened. All electrons are taken to have one mean free path λ, which isn't calculated. Correlations that make electrons heavier are left out."], "caution": "The crystal's structure or ground state is in some doubt; see the notes after the results.", "values": {"plasma_frequency_eV": 6.58, "rms_fermi_velocity_1e5_m_per_s": 9.83, "resistivity_times_mean_free_path_1e-16_ohm_m2": 11.6, "lowest_plasma_frequency_eV": 6.3, "highest_plasma_frequency_eV": 7.12, "resistivity_times_mean_free_path_along_best_axis_1e-16_ohm_m2": 10.3, "resistivity_times_mean_free_path_along_worst_axis_1e-16_ohm_m2": 12.3}, "structure": {"cell": {"a": 5.317, "c": 4.5}, "sites": [["Cu", "3f", 0.5, 0, 0], ["In", "1a", 0, 0, 0], ["In", "2d", "1/3", "2/3", 0.5]], "relaxed_in": "r²SCAN", "starting_structure": "a calculated one from the Alexandria database"}, "ground_state": {"method": "r²SCAN", "program": "dft", "energy_above_hull_meV_per_atom": 0, "magnetic_order": "none"}, "notes_on_the_results": {"notes": ["The plasma frequency is 6.30 eV in the ab plane and 7.12 along c, with a root mean square of 6.58.", "The resistivity times λ is 12.3 × 10⁻¹⁶ Ω m² in the ab plane and 10.3 along c, with a harmonic mean of 11.6.", "The remaining notes are on the crystal's structure and ground state.", "Learned potentials relaxed some other structures of this formula and put them higher, and DFT didn't calculate them, so one may still be lower."]}, "run_times": {"this_property": ["r²SCAN single point with band energies, 2 runs (6 atoms, 576 k-points): 14 s (bands at 72 k-points) and 18 s (bands at 160 k-points) on 4 vCPUs (AMD EPYC).", "r²SCAN single point with band energies, 5 runs (6 atoms, 576 k-points): from 6 s (bands at 320 k-points) to 12 s (bands at 960 k-points) on 16 vCPUs (AMD EPYC), summing to 42 s.", "BoltzTraP2, band interpolation and Boltzmann transport, 4 runs (6 atoms, 5 bands): from 9 s (72 irreducible k-points) to 17 s (960 irreducible k-points) on 4 vCPUs (AMD EPYC), summing to 47 s.", "Together these used 16 vCPU-minutes."]}}